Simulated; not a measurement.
{"formula": "Ba4Ru3PoO12", "space_group": "C2/m", "property": "Mössbauer parameters", "of": {"nucleus": "99Ru"}, "method": {"name": "r²SCAN", "program": "dft", "known_error": "In our tests its isomer shifts missed 11 measured ones by 0.06 mm/s on average, of a range of 1.9."}, "notes": ["The parameters are for atoms at rest. Velocities are for the γ ray of 89.4 keV. The coupling is eQVzz, for the excited level's tabulated quadrupole moment Q of +231 mb (Stone, IAEA, INDC(NDS)-0833, 2021). A site's number counts its element's sites in the structure's order.", "The hyperfine field rests on the calculated magnetic order, leaves out its orbital and dipolar parts, which can be as large, and isn't given as a value. In our tests on two oxides, with parallel spins, it was 0.9 and 2.9 times the measured one.", "The isomer shift is against Ru metal, from the density at the nucleus by a straight line that is fitted to the measured shifts of 11 sites. Four of those are complex ions, which we calculated in salts of our own choice. We haven't compared this nucleus's calculated couplings with measured ones.", "Spin–orbit coupling is left out, which can move the gradients at and beside Po. In our tests it moved some heavy elements' by next to nothing, and Bi's in Bi₂Se₃ by over half.", "The gradients are those of the magnetic state, whose order, uneven filling of the orbitals or slight distortion can give a site a gradient or an asymmetry that the structure's symmetry forbids.", "The gradient at Ru depends on how its open d shell is filled, which spin–orbit coupling, left out here, can change. In our tests on four salts of Fe with nearly degenerate d orbitals, the splittings were mostly 1.6 to 3 times too large.", "The remaining notes are on the crystal's structure and ground state.", "Nearly all the compounds of Po from which the hull is built are copies of like elements' compounds, so a missing competing phase is likelier than usual.", "Without spin–orbit coupling, the gap in r²SCAN of a compound of Pb, Bi or Po can be far wider than the real one, as it is in PbTe and Bi₂Te₃.", "The magnetic orders were compared without spin–orbit coupling, which is strong on Ru, and can change which is lowest.", "r²SCAN can choose the wrong magnetic order, or give one to a crystal that really has none."], "caution": "The crystal's structure or ground state is in some doubt; see the notes after the results.", "values": {"sites": {"Ru1": {"isomer_shift_mm_per_s": -0.41, "quadrupole_coupling_mm_per_s": 0.86, "Vzz_1e21_V_per_m2": 11.1, "asymmetry": 0.12, "Vzz_axis": "at 50° to its shortest bond (to O)", "contact_hyperfine_field_T": null}, "Ru2": {"isomer_shift_mm_per_s": -0.21, "quadrupole_coupling_mm_per_s": -0.5, "Vzz_1e21_V_per_m2": -6.47, "asymmetry": 0.06, "Vzz_axis": "at 53° to its shortest bond (to O)", "contact_hyperfine_field_T": null}}, "mean_isomer_shift_mm_per_s": -0.27}, "structure": {"cell": {"a": 10.211, "b": 5.873, "c": 10.258, "beta": 107.35}, "sites": [["Ba", "4i", 0.2096, 0, 0.647], ["Ba", "4i", 0.3717, 0, 0.1052], ["Ru", "2a", 0, 0, 0], ["Ru", "4i", 0.0975, 0, 0.2574], ["Po", "2d", 0, 0.5, 0.5], ["O", "4i", 0.0994, 0, 0.8553], ["O", "4i", 0.2995, 0, 0.3443], ["O", "8j", 0.0715, 0.2368, 0.3852], ["O", "8j", 0.1225, 0.233, 0.1247]], "relaxed_in": "r²SCAN", "starting_structure": "a guess, made by putting other elements into another crystal's structure, with its cell estimated from like compounds, by learned potentials and a fit to DFT's volumes"}, "ground_state": {"method": "r²SCAN", "program": "dft", "energy_above_hull_meV_per_atom": 13, "magnetic_order": "antiferromagnetic"}, "notes_on_the_results": {"notes": ["At Ru1 the calculation gives a contact hyperfine field of zero.", "At Ru2 the calculation gives a contact hyperfine field of size 33.3 T.", "By Löwdin's projections, Ru1's d orbitals hold 6.52 electrons, and dxy + dx²−y² − (dxz + dyz)/2 − dz² is +0.43, with z along the axis of Vzz; Ru2's d orbitals hold 6.19 electrons, and dxy + dx²−y² − (dxz + dyz)/2 − dz² is −0.15, with z along the axis of Vzz. These counts move charge from anions to cations, so they compare only between sites with like neighbours, and to about 0.03 electron. A positive imbalance makes Vzz more positive, but uneven p orbitals, which aren't counted, often outweigh it.", "The remaining notes are on the crystal's structure and ground state.", "The crystal's relaxation began in space group R-3m with 20 atoms in the primitive cell, and didn't keep that symmetry.", "The ground state's band edges weren't searched for again with spin–orbit coupling, so its gap with that may be too wide."]}, "run_times": {"this_property": ["r²SCAN single point with electric field gradients (40 atoms, 72 k-points, spin-polarised): 2.2 min on 16 vCPUs (Intel Xeon).", "r²SCAN single point (40 atoms, 72 k-points, spin-polarised): 2.3 min on 16 vCPUs (Intel Xeon).", "Together these used 73 vCPU-minutes."]}}